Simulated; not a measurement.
{"step": "Si2Cl6* → SiCl2SiCl3* + Cl*", "covered_by": "F*, 24 in the cell, or 15.7 a nm²", "face": "TaSi₂(10-12)", "about": "Part of a network of reactions for the thermal atomic layer deposition of TaSi2 on itself. The slab was cut from the crystal at rev-vdW-DF2's lattice (a = 4.800, c = 6.586 Å), and is 7.6 Å thick, with its lowest 52% of atoms held and Si outermost. In rev-vdW-DF2 it had the lowest surface energy of 24 endings of 6 low-index faces that aren't polar, each in its smallest cell, at chemical potentials midway between those of the film's equilibria with its two neighbouring solids. In rev-vdW-DF2's tests of this slab with Cl, CO and an adatom, a finer k-mesh than the energies' moved an energy of adsorption by up to 0.009 eV (0.6%), a wider cell (where the site was the same) by 0.01 eV (0.7%), and more held layers by 0.06 eV (3.8%), where the percentages are of those energies' mean size.", "method": "Plane-wave PAW DFT in our DFT code. rev-vdW-DF2 made the structures and vibrations, from starts that learned potentials proposed, and r²SCAN+rVV10, optB88-vdW and RPBE are single points on those structures. optB88-vdW is close kin to rev-vdW-DF2, so their agreement shows little. RPBE has no dispersion, so it binds large fragments too weakly, to the slab and to each other. A star marks what is adsorbed. Energies are electronic, with no zero-point energy unless they say so. PET-MAD ran with D3 dispersion. The slab is Ta27Si60, with its lowest 45 atoms held, in a cell of 1.53 nm² by 27.5 Å, with a dipole correction. Its k-mesh is 2×2 shifted for structures and 3×3 shifted for energies, which are extrapolated from a Gaussian smearing of 0.2 eV. Each energy had a search for lower electronic states. rev-vdW-DF2's also tested for a magnet, and the other methods have spin only where it found one. In a bond or a structure the slab's atoms are marked (s) and the layer's (l), and z is from the slab's highest atom under the layer alone. Atoms count as bonded within 1.22 times the sum of their covalent radii plus 0.1 Å, and hollows of different stacking aren't told apart. Wavenumbers are with the slab held still, so by the reduced mass the stretch of a bond to one of its atoms is too low, by up to about half where that atom is much the lighter. The layer is held still too, so the stretch of a heavy atom's bond to one of its light atoms can be several times too low. The layer's copies are spectators, and whatever the equation names is added to them. Every structure has that same count, which stay whole on the slab but are arranged anew, and its energy is taken against the layer alone, as its own search arranged it, which needn't be the lowest way. What is added can squeeze the spectators into the rest of a small cell, which can cost more than on a wide face at this coverage. Only a metal atom that is added, bare or in a complex, may bond to spectators, and not if one of its ligands is their like. Any other bond to one counts as another species, and so as another step. Whether such a layer would form, or last at a process's temperature, isn't tested here. Each reactant and product is at its lowest found, in a cell of its own with the whole layer. But Si2Cl6* was sought by landing the free molecule, so a lower form may lie behind a barrier. A path may pass through such a form, and the values still count from the given one.", "the_layer_alone_in_rev-vdW-DF2": {"copies_by_their_bonds": {"F to 1 Si": 12, "F to 1 Si and 1 Ta": 11, "F to 2 Si": 1}, "it_rebuilds_the_face": "It moves atoms of the slab by up to about 1.8 Å."}, "search": "The learned potential PET-MAD began 36 scans and 80 guesses with the bonds half made, tried tops in 96 further arrangements of the spectators, and refined the lowest. Another search began from a low pose of Si2Cl6* that DFT had relaxed. DFT tried only the lowest few paths, and a lower one may exist. Moves between sites, of the spectators too, are taken to be faster than the step.", "known_errors": ["Against 15 barriers of small molecules on Ru, Rh, Ir and NiAl, derived from measurements (three are those of functionals that match molecular beams, one of them RPBE), the mean absolute error was 0.41 eV (46% of the mean size) in rev-vdW-DF2, 0.50 (55%) in r²SCAN+rVV10, 0.35 (39%) in optB88-vdW and 0.16 (18%) in RPBE. On average rev-vdW-DF2 put the 7 from the gas 0.56 eV (77%) too low, the 5 splittings on the surface 0.29 eV (31%) too low and the 3 recombinations 0.28 eV (22%) too high. In rev-vdW-DF2, 29 differences between them of over 0.2 eV (0.87 on average) were 58% off, and 86% had the right sign. So rev-vdW-DF2 missed our pass mark (0.2 eV and 25%, with differences under 50% off and 85% right in sign). RPBE met it. Trends between faces are barely tested. No measured case had a halogen, a precursor or a large ligand, or was on Mo or a silicide.", "That check is of clean faces. Among spectators only two values were checked, water's binding among O on Ru and CO's barrier to burning among O on Rh (with 0.44 of a layer, against the measured 0.5), and the mean absolute error was 0.18 eV (20% of the mean size) in rev-vdW-DF2, 0.33 (37%) in r²SCAN+rVV10, 0.18 (21%) in optB88-vdW and 0.27 (30%) in RPBE. These are too few for a pass.", "A lower arrangement may exist. A fragment that is no step's reactant has seldom had such a start.", "Of 161 random states and tops on covered faces, a search twice as long from another seed found one lower by over 0.1 eV for 29 (18%), by 1.12 eV at most, and only a higher one for 25. It found one for 1 of the 2 that had none.", "In 14 random cases with no spin in the narrower cells, VASP's r²SCAN+rVV10 gave the saddles' heights over their two ends within 0.008 eV of this program's on average (1.0% of their mean size), and 0.04 eV at worst."], "outcome": "In DFT a rough band between a minimum of the reactants and one of the products showed no saddle above both, so the top is the highest minimum on it.", "top_above_the_free_molecule_eV": {"covered": {"r²SCAN+rVV10": 0.97, "optB88-vdW": 0.94, "RPBE": 2.16, "signs": "agree"}, "clean": {"rev-vdW-DF2": -0.21, "r²SCAN+rVV10": -0.12, "optB88-vdW": -0.31, "RPBE": 1.15}}, "rise_of_the_top_from_the_clean_face_eV": {"r²SCAN+rVV10": 1.09, "optB88-vdW": 1.25, "RPBE": 1.0, "signs": "agree"}, "in_rev-vdW-DF2": {"apart": {"Cl*": "Cl to 1 Si"}, "along_the_path": {"before": {"eV_against_the_top_on_the_structures_mesh": -1.32, "parting_Si5–Cl8_Å": 2.08, "bonded": "no bond to the slab"}, "top": {"eV_against_the_top_on_the_structures_mesh": 0.0, "parting_Si5–Cl8_Å": 6.14, "bonded": "Cl to 1 Si"}, "after": {"eV_against_the_top_on_the_structures_mesh": 0.0, "parting_Si5–Cl8_Å": 6.14, "bonded": "Cl to 1 Si"}}, "at_the_top": {"bonds_to_the_slab_Å": {"Cl8–Si(s)": [2.08]}, "own_bonds_Å": {"Cl1–Si2": 2.04, "Si2–Cl3": 2.04, "Si2–Cl4": 2.05, "Si2–Si5": 2.37, "Si5–Cl6": 2.06, "Si5–Cl7": 2.06}, "bader_charge_e": -0.53, "bader_charges_e": {"Cl1": -0.7, "Si2": 2.18, "Cl3": -0.69, "Cl4": -0.71, "Si5": 1.46, "Cl6": -0.69, "Cl7": -0.7, "Cl8": -0.69}, "work_function_eV": {"the_layer_alone": 6.37, "with_it": 5.67}, "moment_of_the_cell_μB": 0.87, "to_the_nearest_spectators_Å": ["Cl8–F(l) 2.84", "Cl8–F(l) 2.95", "Cl3–F(l) 3.15"], "structure_Å": "Cl1 0.00 0.00 3.12; Si2 0.77 -1.87 3.37; Cl3 0.32 -3.07 1.78; Cl4 2.80 -1.79 3.63; Si5 -0.24 -2.80 5.30; Cl6 -2.27 -2.91 4.97; Cl7 0.53 -4.68 5.64; Cl8 -4.73 -2.42 1.14; Si(s) -3.58 -1.64 -0.41; F(l) -2.22 -1.30 0.40; F(l) -7.34 -2.22 -0.24; F(l) 0.84 -4.73 -0.85"}}, "notes": ["In rev-vdW-DF2 the reactant's state has a rearranged layer and slab, which by themselves lie 0.80 eV below those against which the top is taken. The path wasn't joined to it, so no energy or rate is taken from that state."], "notes_on_the_results": {"doubts": ["Cl*, with the layer, moves an atom of the slab by about 1.98 Å, so it doesn't simply lie on the face as that was cut.", "The top, with the layer, moves an atom of the slab by about 1.68 Å, so it doesn't simply lie on the face as that was cut."]}, "run_times": ["a search for a fragment's layers with the learned potential PET-MAD (123 atoms): 4,101 s on 16 vCPUs (AMD EPYC).", "anneals by molecular dynamics, and relaxations with a learned potential, and not DFT (111 atoms): 147 s on one shared H100.", "relaxations with a learned potential, and not DFT (111 atoms): 2 s on one shared H100.", "rev-vdW-DF2 relaxation of a slab in our DFT code, 5 runs (111 atoms): 88 to 378 s each on 16 vCPUs (AMD EPYC, Intel Xeon).", "rev-vdW-DF2 single point on a slab in our DFT code, with a search for lower electronic states, 4 runs (111 to 119 atoms): 43 to 805 s each on 16 vCPUs (AMD EPYC, Intel Xeon).", "a search for a fragment's poses with the learned potential PET-MAD (95 atoms): 950 s on 16 vCPUs (AMD EPYC).", "a search for a step's saddles with the learned potential PET-MAD, 3 runs (95 to 119 atoms): 1,772 to 5,122 s each on 16 vCPUs (AMD EPYC, Intel Xeon).", "a search for a fragment's poses among spectators with the learned potential PET-MAD (119 atoms): 1,278 s on 16 vCPUs (AMD EPYC).", "rev-vdW-DF2 search for a saddle and its ends in our DFT code, with the learned potential PET-MAD choosing the steps, 3 runs (119 atoms): 3,237 to 7,832 s each on 16 vCPUs (AMD EPYC, Intel Xeon).", "r²SCAN+rVV10 single point on a slab in our DFT code, with a search for lower electronic states (111 atoms): 655 s on 16 vCPUs (Intel Xeon).", "optB88-vdW single point on a slab in our DFT code, with a search for lower electronic states (111 atoms): 72 s on 16 vCPUs (AMD EPYC).", "RPBE single point on a slab in our DFT code, with a search for lower electronic states (111 atoms): 60 s on 16 vCPUs (AMD EPYC).", "rev-vdW-DF2 relaxation of a held top in our DFT code, with the learned potential PET-MAD choosing the steps (119 atoms): 686 s on 16 vCPUs (Intel Xeon).", "r²SCAN+rVV10 single point on a slab in our DFT code, with a search for lower electronic states, 2 runs (119 atoms): 450 to 456 s each on 32 vCPUs (AMD EPYC, Intel Xeon).", "optB88-vdW single point on a slab in our DFT code, with a search for lower electronic states, 2 runs (119 atoms): 284 to 431 s each on 32 vCPUs (AMD EPYC, Intel Xeon).", "RPBE single point on a slab in our DFT code, with a search for lower electronic states, 2 runs (119 atoms): 205 to 231 s each on 32 vCPUs (AMD EPYC).", "rev-vdW-DF2 force constants of an adsorbate by finite differences in our DFT code, 4 runs (119 atoms): 575 to 2,230 s each on 16 vCPUs (AMD EPYC, Intel Xeon).", "rev-vdW-DF2 single point on a slab in our DFT code, with a search for lower electronic states (119 atoms): 339 s on 32 vCPUs (Intel Xeon)."]}